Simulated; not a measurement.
{"formula": "Mn3Co", "space_group": "Immm", "property": "magnetocrystalline anisotropy and orbital moments", "method": {"name": "r²SCAN with spin–orbit coupling, in the projected form, by second variation, summed by tetrahedra", "program": "dft", "known_error": "On 20 ferromagnetic metals in our tests, given their measured structures and orders, it had the measured easy direction for 16 and the anisotropy constant within a factor of two for 10, but another order can reverse its sign. r²SCAN has no unique form for spins that can tilt. On 60 random magnets with small cells, in the DFT code but with smearing, older PAW data and coarser k-meshes, the spin–orbit part in its multicollinear form, which we trust less, differed from the projected form's by a median of 21%, and had the other sign for 6. In the projected form, second variation came within 10% of self-consistent runs for 56 of the 58 of those that had both."}, "notes": ["These values belong to the calculated collinear order, which may well not be the real one, and another order would have others.", "The remaining notes are on the crystal's structure and ground state.", "r²SCAN puts the magnetic metals Cr, Fe and Co too low in energy beside many of their compounds, so one that has been made can seem unstable, most of all where that element is among its competing phases.", "r²SCAN can give a metal moments that are too large, or that the real one lacks, and can choose the wrong order.", "r²SCAN's large moments on Mn made several metals' volumes over 5% too large in our tests."], "caution": "The crystal's structure or ground state is in some doubt; see the notes after the results.", "values": {"anisotropy_constant_MJ_per_m3": 0.74, "anisotropy_energy_meV_per_magnetic_atom": 0.06, "easy_axis": "a", "hard_axis": "c", "direction_is_clear_of_the_k_point_error": true, "orbital_moments_μB": {"spins along a": {"Mn1": 0.009, "Mn2": 0.009, "Co": 0.053}, "spins along b": {"Mn1": 0.006, "Mn2": 0.012, "Co": 0.053}}}, "structure": {"cell": {"a": 3.097, "b": 4.117, "c": 8.113}, "sites": [["Mn", "2a", 0, 0, 0], ["Mn", "4j", 0.5, 0, 0.2535], ["Co", "2c", 0.5, 0.5, 0]], "relaxed_in": "r²SCAN", "starting_structure": "a calculated one from the Open Quantum Materials Database"}, "ground_state": {"method": "r²SCAN", "program": "dft", "energy_above_hull_meV_per_atom": 46, "magnetic_order": "antiferromagnetic", "kind_of_order_is_decided_in_this_method": null}, "notes_on_the_results": {"notes": ["In the calculated order, spins are parallel out to 2.53 Å, and opposed in all of the Mn1–Mn2 pairs at 2.57 Å and in none of the Co–Mn1 pairs at 2.58 Å. An element's sites are numbered as they come in the structure. The real crystal's pattern can be another.", "Spin–orbit coupling is added to the collinear state by second variation. In r²SCAN the spin moments within atomic spheres are Mn1 ±3.47, Mn2 ±3.49, Co ±1.64 μB. The magnetic atoms are taken to be those of Mn1, Mn2 and Co.", "The easiest direction is a. Spins along b cost 0.060 meV per magnetic atom more, and along c, the hardest, 0.103. The barrier between the first two is K = 0.74 MJ/m³, to within about 0.01 from the k-points and how they are summed.", "In meV per magnetic atom, the energy along b less that along a is made of +0.050 from spin–orbit coupling in second variation with smearing, +0.001 from removing the smearing and +0.010 from the dipolar fields between the atoms (without a sample's shape). Half the change in each element's spin–orbit energy is Mn +0.022, Co +0.028. That splits what two elements cause together equally between them, and would add up to the first part if second order were exact.", "Orbital moments are means over a site's atoms, projected on orthogonalised (Löwdin) atomic orbitals, in second variation, and positive where parallel to the atom's spin.", "The dipolar part is summed over the spin density of the run without spin–orbit coupling. It leaves out each atom's field on itself, taking an atom to be all the points that lie nearest to it. With touching spheres as the atoms, it would be +0.008 meV per magnetic atom, in place of +0.010.", "In its projected form, r²SCAN sees the spin density only along the direction that is being tested, so a tilt of the spins away from that direction has no exchange field.", "The finest k-mesh has 3,920 points. The directions' energies are summed on it by tetrahedra, which have no smearing but converge more slowly with the k-mesh. The density, the spin and orbital moments and the elements' shares have a Gaussian smearing of 0.1 eV. The PAW data and the cutoff, of 561 eV, are the defaults of the DFT code.", "The anisotropy is for 0 K, and includes the dipolar energy. We haven't tested the orbital moments against measurements. The anisotropy belongs to the distorted crystal, and can be quite different in space group Fm-3m, with which the relaxation began.", "The remaining notes are on the crystal's structure and ground state.", "The crystal's relaxation began in space group Fm-3m with 4 atoms in the primitive cell, and didn't keep that symmetry.", "The magnetic order is undecided, since the runs disagree on how the lowest states rank.", "Whether the kind of magnetic order is decided isn't given."]}, "run_times": {"this_property": ["r²SCAN single point (8 atoms, 490 k-points, spin-polarised): 16 s on 4 vCPUs (Intel Xeon).", "NumPy and SciPy, dipolar sum over the spin density: 3 s on 4 vCPUs (Intel Xeon).", "r²SCAN single point with force-theorem magnetic anisotropy, continued from the converged state (8 atoms, 490 k-points, 3,920-point k-mesh for the non-self-consistent bands, spin-polarised): 5.9 min on 4 vCPUs (Intel Xeon).", "Together these used 25 vCPU-minutes."]}}